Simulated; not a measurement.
{"formula": "MnGaAm2O6", "space_group": "P2_1/c", "property": "Bader charges", "method": {"name": "r²SCAN+U (U = 1.7 eV on Mn), with Bader's analysis of the density", "program": "our DFT code", "known_error": "In our tests on over 100 crystals, our DFT code's and VASP's mean charges of an element differed by 0.01 e in the median, and by about 0.3 e at most, in perchlorates, where our DFT code's match a calculation with all the electrons."}, "notes": ["A Bader charge is not an oxidation state: in a salt it's usually smaller, and in an alloy it also counts how the atoms share the space.", "Our own script averages the atoms' charges, and gives any maximum of the density on a bond between two like atoms of a non-metal or metalloid to those atoms.", "The values leave out spin–orbit coupling.", "The remaining notes are on the crystal's structure and ground state.", "Nearly all the compounds of Am from which the hull is built are copies of like elements' compounds, so a missing competing phase is likelier than usual.", "A partly filled 5f shell has several states in r²SCAN, and a calculation can end in one that is up to 0.1 eV per atom above the lowest, with another gap and another ranking of the magnetic orders. In our tests against measurement, r²SCAN bound trivalent americium too weakly, by about 0.8 eV for each Am atom, and tetravalent by 0.4. So it can make americium divalent where it really isn't.", "The ground state's moments on americium are the spins alone, without the orbital moments that spin–orbit coupling brings. In trivalent americium, the usual kind, the orbital moment cancels the spin, so americium may really have no moment.", "r²SCAN puts the filled 5f levels of americium too high and the empty ones too low, so the real gap may be much wider than r²SCAN's, as it was by 1.5 to 2 eV in our tests of three dioxides.", "The ground state's two gaps alone don't show whether spin–orbit coupling has inverted the bands.", "With spin–orbit coupling a gap in r²SCAN+U is usually too narrow, unless the bands are inverted, so it needn't be nearer the real one than the gap without.", "r²SCAN+U can choose the wrong magnetic order, or give one to a crystal that really has none."], "structure": {"cell": {"a": 5.406, "b": 5.701, "c": 9.3, "beta": 124.91}, "sites": [["Mn", "2a", 0, 0, 0], ["Ga", "2d", 0.5, 0, 0.5], ["Am", "4e", 0.2582, 0.0549, 0.7505], ["O", "4e", 0.1678, 0.0197, 0.2458], ["O", "4e", 0.2461, 0.6745, 0.04], ["O", "4e", 0.3372, 0.1876, 0.0354]], "relaxed_in": "r²SCAN+U (U = 1.7 eV on Mn)", "starting_structure": "a guess, made by putting other elements into another crystal's structure, with its cell estimated from like compounds, by learned potentials and a fit to DFT's volumes"}, "values": {"mean_charges_e": {"Mn": 1.8, "Ga": 1.98, "Am": 2.09, "O": -1.33}, "mean_basin_volumes_Å3": {"Mn": 7.6, "Ga": 6.8, "Am": 16.7, "O": 11.6}}, "ground_state": {"method": "r²SCAN+U", "program": "our DFT code", "energy_above_hull_meV_per_atom": 50, "magnetic_order": "ferrimagnetic"}, "run_times": {"this_property": ["Our DFT code, r²SCAN+U single point with Bader charges (20 atoms, 168 k-points, spin-polarised): 73 s on 16 vCPUs (Intel Xeon)."]}}